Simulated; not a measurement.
{"formula": "Cd2ZnSe3", "space_group": "Imm2", "property": "band gap", "method": {"name": "HSE06, without phonons or spin–orbit coupling, but for the values that name the coupling", "program": "dft", "known_error": "In our tests on 150 semiconductors to which it gave 1 to 4 eV, HSE06 missed the measured gap by 0.3 eV on average, and was up to about 1 eV too narrow in ionic ones."}, "notes": ["In our tests on 16 gaps under 4 eV, HSE06 with the coupling was 0.2 eV narrower than measured on average, and it can be 1 eV narrower in an ionic crystal."], "values": {"band_gap_eV": 1.71, "gap_type": "direct", "valence_top_at": "Γ", "conduction_bottom_at": "Γ", "least_direct_gap_eV": 1.71, "band_gap_with_spin_orbit_eV": 1.61}, "measured": ["Measured on ZnCd2Se3 (alloy, P63mc): band gap 1.99 eV (295 K, photoluminescence)."], "structure": {"cell": {"a": 4.181, "b": 12.612, "c": 5.973}, "sites": [["Cd", "4d", 0, 0.3367, 0], ["Zn", "2a", 0, 0, 0.0014], ["Se", "2b", 0, 0.5, 0.7235], ["Se", "4d", 0, 0.1586, 0.7676]], "relaxed_in": "r²SCAN+rVV10", "starting_structure": "a calculated one from the Alexandria database"}, "ground_state": {"method": "r²SCAN+rVV10", "program": "dft", "energy_above_hull_meV_per_atom": 8, "band_gap_eV": 1.18, "magnetic_order": "none"}, "notes_on_the_results": {"notes": ["The gap with spin–orbit coupling is HSE06's, less the 0.10 eV that the coupling takes from the gap in r²SCAN on this structure."]}, "run_times": {"this_property": ["HSE06 single point (6 atoms, 135 k-points): 27 s on 16 vCPUs (AMD EPYC).", "r²SCAN single point, 2 runs (6 atoms): 6 s (64 k-points) and 17 s (243 k-points) on 4 vCPUs.", "r²SCAN single point with band energies, 2 runs (6 atoms, 64 k-points): 5 s (bands at 4 k-points) and 15 s (bands at 78 k-points) on 4 vCPUs (AMD EPYC).", "r²SCAN+SOC single point with band energies (6 atoms, 64 k-points, with a search for the band edges): 1.7 min on 16 vCPUs (Intel Xeon).", "Together these used 37 vCPU-minutes.", "Of these, the runs added for a study of the band edges with spin–orbit coupling used 30 vCPU-minutes."]}}